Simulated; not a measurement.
{"formula": "AgPdGaF6", "space_group": "P4_2nm", "property": "magnetic ordering temperature, exchange couplings and magnons", "method": {"name": "r²SCAN fit to collinear orders' energies, with a classical Monte Carlo", "program": "The DFT code and UppASD 6.0.2", "known_error": "On insulators in our tests, it came within a quarter of the measured ordering temperature for 8 of 17, and was mostly too high."}, "notes": ["These values belong to the calculated collinear order, which may well not be the real one, and another order would have others.", "The couplings are from the energies of collinear orders, with the relaxed crystal held. 12 runs were made, in cells of up to 36 atoms. The k-meshes have 24 to 75 points.", "The model leaves out anisotropy, which can hold a collinear order against a small gain.", "The Curie–Weiss temperature is much rougher than an ordering temperature, and can have the wrong sign where couplings compete.", "A coupling's neighbours are the number of such pairs that an atom of its first site has, on average.", "With the same couplings, quantum spins S would have mean-field and Curie–Weiss temperatures (S + 1)/S times as large as these classical ones.", "The remaining notes are on the crystal's structure and ground state.", "r²SCAN can choose the wrong magnetic order, or give one to a crystal that really has none."], "caution": "Some of these results are doubtful; see the notes after them.", "values": {"neel_temperature_K": null, "mean_field_temperature_K": null, "curie_weiss_temperature_K": -4.3, "model_keeps_the_order": false, "magnon_bandwidth_meV": null, "mean_spins_with_what_they_induce_μB": {"Pd": 2.0}, "chief_couplings": [{"pair": "Pd–Pd", "distance_Å": 5.03, "neighbours": 4, "spins": "half opposed", "J_meV": -0.16}, {"pair": "Pd–Pd", "distance_Å": 6.05, "neighbours": 8, "spins": "half opposed", "J_meV": 0.21}, {"pair": "Pd–Pd", "distance_Å": 7.11, "neighbours": 2, "spins": "opposed", "J_meV": -1.08}]}, "structure": {"cell": {"a": 5.027, "c": 9.797}, "sites": [["Ag", "2a", 0, 0, 0], ["Pd", "2a", 0, 0, 0.3255], ["Ga", "2a", 0, 0, 0.6639], ["F", "4c", 0.1726, 0.1726, 0.5134], ["F", "4c", 0.1943, 0.1943, 0.798], ["F", "4c", 0.2345, 0.2345, 0.1752]], "relaxed_in": "r²SCAN", "starting_structure": "a calculated one from the Alexandria database"}, "ground_state": {"method": "r²SCAN", "program": "dft", "energy_above_hull_meV_per_atom": 54, "magnetic_order": "antiferromagnetic"}, "notes_on_the_results": {"notes": ["They are fitted to E = −Σ J e·e over pairs of unit vectors, so a positive J favours parallel spins. There are 4 couplings, out to 7.1 Å, which take in those of longer bonds. The fit has no separate term for one bond within that reach, at 7.11 Å, so its coupling is either missing or taken in by others. The fit misses the energies by 0.00 meV per spin, where those energies span 3.3 meV per spin.", "All of one atom's couplings add up to: Pd +2.16 meV. In such a sum each counts as positive where it favours this order. In the model, parallel spins lie 1.6 meV per spin above this order, with the structure held.", "Cooled in UppASD, the model ends in a spiral or canted state, 0.08 meV per spin below this order. That gain is 6.9% of the cooled state's energy. In that state the Pd–Pd pairs at 6.05 Å that are opposed in this order have a mean cosine of +0.18, and the Pd–Pd pairs at 6.05 Å that are parallel in this order have a mean cosine of +0.18.", "In a classical Monte Carlo (UppASD) the cooled state orders at 2.0 K, against 9.0 K in mean field. Since that state isn't the collinear order that was calculated, neither of its temperatures is given as a value.", "The remaining notes are on the crystal's structure and ground state.", "Without a U, the gap in r²SCAN of a compound with moments on an open d shell can be several times too narrow."]}, "run_times": {"this_property": ["r²SCAN single point, 10 runs (36 atoms, spin-polarised): from 13 s (32 k-points) to 30 s (36 k-points) on 16 vCPUs (AMD EPYC), summing to 3.1 min.", "r²SCAN single point, 2 runs (18 atoms, 75 k-points, spin-polarised): 19 to 28 s each on 4 vCPUs (AMD EPYC).", "UppASD, classical Heisenberg Monte Carlo temperature scan with the model's ground state (4 spins and 28 couplings per cell, supercells of some thousands of spins): 44 s on 16 vCPUs (AMD EPYC).", "Together these used 64 vCPU-minutes."]}}